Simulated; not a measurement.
{"formula": "Co5FeS8", "space_group": "F-43m", "property": "dielectric response", "method": {"name": "r²SCAN+U (U = 2.3 eV on Co and 2.5 eV on Fe) finite displacements for the vibrations and the Born charges, by forces and Berry phases, and HSE06 perturbation theory for the electronic permittivity, at 0 K, in its magnetic order and averaged over that order's domains", "program": "dft", "known_error": "In our tests of this method on magnetic insulators in which HSE06 gave a value, most of them with a U, the electronic permittivity was typically 5% from the measured one (12 crystals, whose mean errors reached 10%), and the static one typically 7% (15, many measured at room temperature, whose mean errors reached 21%)."}, "notes": ["Perturbation theory here doesn't take r²SCAN with spin, so the electronic permittivity is HSE06's, on the same structure.", "The indices and the reflectance, at normal incidence, hold well below the gap and above the vibrations, and the polarisability is by Clausius and Mossotti's relation.", "Tensors have x along a and y in the plane of a and b, and a Born tensor is that of the atom at its site's listed position, with a row for each direction of the field. An element's sites are numbered in the structure's order.", "The listed frequencies are harmonic, at Γ and transverse, with each degenerate set given once. Stability away from Γ wasn't calculated.", "The static permittivity is for a cell that keeps its shape, so it leaves out any part from a piezoelectric strain.", "The remaining notes are on the crystal's structure and ground state.", "r²SCAN's large moments can open a gap in a chalcogenide or pnictide of Fe, Co or Ni that is really a metal, as FeSe is, though a real gap may also be over twice as wide.", "r²SCAN can choose the wrong magnetic order, or give one to a crystal that really has none."], "caution": "Some of these results are doubtful; see the notes after them.", "values": {"static_permittivity": 12.5, "electronic_permittivity": 11.0, "ionic_permittivity": 1.5, "refractive_index": 3.32, "principal_refractive_indices": [3.317, 3.317, 3.317], "birefringence": 0.0, "reflectance_below_the_gap": 0.288, "electronic_polarisability_Å3_per_formula_unit": 40.8, "static_permittivity_tensor": [[12.5, 0, 0], [0, 12.5, 0], [0, 0, 12.5]], "electronic_permittivity_tensor": [[11.0, 0, 0], [0, 11.0, 0], [0, 0, 11.0]], "born_charges_e": [{"site": "Co1", "mean": 1.7}, {"site": "Co2", "mean": 0.99, "tensor": [[0.99, 0.48, 0.48], [0.48, 0.99, 0.48], [0.48, 0.48, 0.99]]}, {"site": "Fe", "mean": 2.54}, {"site": "S1", "mean": -1.13, "tensor": [[-1.13, 0.15, 0.15], [0.15, -1.13, 0.15], [0.15, 0.15, -1.13]]}, {"site": "S2", "mean": -0.93, "tensor": [[-0.93, 0.03, 0.03], [0.03, -0.93, 0.03], [0.03, 0.03, -0.93]]}], "infrared_active_frequencies_cm-1": [146, 162, 276, 322, 365, 377, 399], "permittivity_that_each_adds": [0.22, 0.52, 0.14, 0.03, 0.3, 0.04, 0.26], "other_optical_frequencies_cm-1": [163, 262, 264, 285, 323, 335, 348, 379, 408], "highest_polar_longitudinal_frequency_cm-1": 405}, "structure": {"cell": {"a": 9.485}, "sites": [["Co", "4a", 0, 0, 0], ["Co", "16e", 0.625, 0.625, 0.625], ["Fe", "4c", 0.25, 0.25, 0.25], ["S", "16e", 0.3877, 0.3877, 0.3877], ["S", "16e", 0.863, 0.863, 0.863]], "relaxed_in": "r²SCAN", "starting_structure": "a calculated one from the Alexandria database"}, "ground_state": {"method": "r²SCAN", "program": "dft", "energy_above_hull_meV_per_atom": 11, "magnetic_order": "ferrimagnetic", "kind_of_order_is_decided_in_this_method": false}, "notes_on_the_results": {"notes": ["In r²SCAN the gap is under 0.3 eV, so the crystal was relaxed again in r²SCAN+U, with a U of 2.3 eV on Co and 2.5 eV on Fe. These results are for that crystal, and the structure that is given is the one from which it began. The new cell is 4.1% larger, and its gap on the k-mesh is 0.89 eV.", "Of the 1.50 that the ions add to the mean permittivity, 0.52 comes from the vibration at 162 cm⁻¹ (kinetic energy 65% Co, 24% S and 11% Fe), 0.30 from that at 365 cm⁻¹ (56% S and 44% Co) and 0.26 from that at 399 cm⁻¹ (70% S and 26% Co). The lowest vibration that adds 0.1 or more is at 146 cm⁻¹ (55% Fe, 25% Co and 20% S), and adds 0.22. The polar vibrations' mean frequency, weighted by what each adds and taken over inverse squares, is 204 cm⁻¹.", "The lowest optical vibration's kinetic energy is 55% Fe, 25% Co and 20% S, and the highest one's 100% S.", "Where the gap without exact exchange is narrow or closed, as it is here, HSE06's electronic permittivity can be far off.", "For comparison, the crystal was relaxed again and calculated wholly in PBEsol, with a U of 3.32 eV on Co and 3.5 eV on Fe. Against the new cell's, its volume there is 4.6% smaller. Its gap on the k-mesh is then 0.54 eV. That gives a mean electronic permittivity of 19.39 and a static one of 20.7, with the lowest vibration at 149 cm⁻¹. That relaxation, and any run in PBEsol with phonons or Berry phases, count in this record's times, but not in its values.", "The remaining notes are on the crystal's structure and ground state.", "The magnetic order is undecided, since the states that were compared may fill their orbitals differently.", "A distortion to a lower symmetry strains the crystal by up to 0.3% and shifts atoms by up to 0.01 Å, which is averaged out in the structure that is given."]}, "run_times": {"this_property": ["r²SCAN+U single point, 5 runs (14 atoms, spin-polarised): from 14 s (3×3×3 k-mesh, light settings) to 34 s (6×6×6 k-mesh) on 4 vCPUs (Intel Xeon), summing to 1.8 min.", "r²SCAN+U search for the lowest filling of the orbitals, 2 runs (14 atoms, 16 k-points, spin-polarised, light settings): 18 to 88 s each on 4 vCPUs (Intel Xeon).", "r²SCAN+U relaxation, 2 runs (14 atoms, spin-polarised): 16 s (200 k-points, 2 steps) and 23 s (5×5×5 k-mesh, 6 steps) on 16 vCPUs (Intel Xeon).", "r²SCAN+U single point with band energies, 2 runs (14 atoms, 200 k-points, spin-polarised): 16 s (bands at 32 k-points) and 29 s (bands at 60 k-points) on 16 vCPUs (Intel Xeon).", "r²SCAN+U finite-difference Γ-point phonons with their ground state (14 atoms, 5×5×5 k-mesh, spin-polarised): 8.7 min on 16 vCPUs (Intel Xeon).", "r²SCAN+U single point with Berry-phase polarisation (14 atoms, 6×6×6 k-mesh, spin-polarised): 61 s on 4 vCPUs (Intel Xeon).", "r²SCAN+U single point with Berry-phase polarisation, 16 runs (14 atoms, 6×6×6 k-mesh, spin-polarised): 33 to 82 s each on 16 vCPUs, summing to 15 min.", "HSE06 single point (14 atoms, 75 k-points, spin-polarised): 4.0 min on 16 vCPUs (Intel Xeon).", "HSE06 DFPT permittivity and Born charges with their ground state (14 atoms, 75 k-points, further k-points of its own for the field's response, spin-polarised): 9.9 min on 32 vCPUs (Intel Xeon).", "PBEsol+U single point, 5 runs (14 atoms, spin-polarised): from 12 s (3×3×3 k-mesh, light settings) to 44 s (6×6×6 k-mesh) on 4 vCPUs (Intel Xeon), summing to 1.9 min.", "PBEsol+U search for the lowest filling of the orbitals, 2 runs (14 atoms, 16 k-points, spin-polarised, light settings): 13 to 62 s each on 4 vCPUs (Intel Xeon).", "PBEsol+U relaxation (14 atoms, 75 k-points, spin-polarised, 7 steps): 53 s on 4 vCPUs (Intel Xeon).", "PBEsol+U relaxation (14 atoms, 192 k-points, spin-polarised, 2 steps): 14 s on 16 vCPUs (Intel Xeon).", "PBEsol+U single point with band energies, 2 runs (14 atoms, 192 k-points, spin-polarised): 21 s (bands at 45 k-points) and 33 s (bands at 59 k-points) on 16 vCPUs.", "PBEsol+U single point with band energies (14 atoms, 192 k-points, bands at 18 k-points, spin-polarised): 51 s on 4 vCPUs (Intel Xeon).", "PBEsol+U DFPT Γ-point phonons, permittivity and Born charges with their ground state (14 atoms, 5×5×5 k-mesh, further k-points of its own for the field's response, spin-polarised): 8.8 min on 16 vCPUs (Intel Xeon).", "Together these used 16 vCPU-hours."]}}